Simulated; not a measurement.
{"formula": "Rb3La3PaSe8", "space_group": "R-3m", "property": "orbital make-up of the electronic states", "method": {"name": "r²SCAN+rVV10, with Löwdin's projections of the states", "program": "our DFT code", "known_error": "In our tests on 61 crystals, our DFT code and VASP agreed within 0.05 eV on a centre and 1 point on a share nine times in ten, but another choice of orbitals often changes a share by 10 to 60% of itself, and typically moves a centre by 0.1 eV, or by 0.3 for an early metal's d and 0.7 for a metal's p."}, "notes": ["Our DFT code projects the states on free atoms' orbitals, made orthogonal by Löwdin's method, and our own script averages over energy, so counts and shares are approximate.", "A shell's centre is the mean energy of the middle 80% of its filled states, over all its element's atoms, and its marks are the means around their 10% and 90% points. Its count includes its share of the bonds, so a formally empty shell has one too.", "Energies are from the valence-band top, and states are counted down to −12 eV, or −17 for Rb 4p, La 5d, Pa 6d and Se 4p. A shell may have gaps between its marks, so its centre is a mean and needn't be a level. Weight in a distant band can pull a mark far out, and the centre too.", "In reality the 5f states of Pa are much changed by spin–orbit coupling and by correlation, which are left out, so their figures are only a rough guide.", "The shares of the highest filled and the lowest empty state are means over any states that are degenerate with them. Those within 0.3 eV can differ, since a flatter band nearby can outweigh that state.", "The rest of the states lies in shells that aren't named, such as most elements' outer s, or in no orbital, as between the atoms. Most metals' empty p shells aren't projected on, so their neighbours' counts and shares take in part of that weight.", "The d shells of La and Pa are wide enough to take in part of the neighbours' states, so their weight in the filled states can be too high.", "The f shell of La is empty in the free atom, so its count is mixed in from other states, and its weight in the filled states depends much on the projection.", "r²SCAN puts the empty f levels of La too low, so their share of the lowest empty states can be too high.", "These states are calculated without spin–orbit coupling, which would split Rb 4p and Se 4p.", "The remaining notes are on the crystal's structure and ground state.", "Few compounds of Pa have been made, so a missing competing phase is likelier than usual.", "A partly filled 5f shell has several states in r²SCAN, and a calculation can end in one that is up to 0.1 eV per atom above the lowest, with another gap and another ranking of the magnetic orders.", "r²SCAN puts the filled 5f levels of protactinium too high and the empty ones too low, so the real gap may be much wider than r²SCAN's.", "With spin–orbit coupling a gap in r²SCAN+rVV10 is usually too narrow, so it needn't be nearer the real one than the gap without.", "r²SCAN+rVV10 can choose the wrong magnetic order, or give one to a crystal that really has none."], "caution": "The crystal's structure or ground state is in some doubt; see the notes after the results.", "values": {"filled_shells": {"Rb 4p": {"electrons_per_atom": 6.0, "centre_eV": -11.79, "lower_mark_eV": -12.2, "upper_mark_eV": -11.7}, "La 5d": {"electrons_per_atom": 1.7, "centre_eV": null, "lower_mark_eV": null, "upper_mark_eV": -2.5}, "La 4f": {"electrons_per_atom": 0.2, "centre_eV": -2.32, "lower_mark_eV": -3.3, "upper_mark_eV": -2.0}, "Pa 6d": {"electrons_per_atom": 2.4, "centre_eV": null, "lower_mark_eV": null, "upper_mark_eV": -2.8}, "Pa 5f": {"electrons_per_atom": 1.8, "centre_eV": -0.99, "lower_mark_eV": -2.7, "upper_mark_eV": 0.0}, "Se 4p": {"electrons_per_atom": 4.7, "centre_eV": -2.84, "lower_mark_eV": -3.8, "upper_mark_eV": -2.1}}, "shares_within_0.3_eV_of_the_valence_band_top_percent": {"Pa 5f": 97, "La 5d": 1, "Se 4p": 1, "the rest": 1}, "shares_within_0.3_eV_of_the_conduction_band_bottom_percent": {"Pa 5f": 53, "La 5d": 27, "Se 4p": 5, "Pa 6d": 5, "La 4f": 3, "the rest": 6}, "shares_of_the_highest_filled_state_percent": {"Pa 5f": 98, "La 5d": 1, "the rest": 1}, "shares_of_the_lowest_empty_state_percent": {"La 5d": 55, "Pa 6d": 22, "Se 4p": 9, "the rest": 13}}, "structure": {"cell": {"a": 8.769, "c": 23.9}, "sites": [["Rb", "9d", 0.5, 0, 0.5], ["La", "9e", 0.5, 0, 0], ["Pa", "3a", 0, 0, 0], ["Se", "6c", 0, 0, 0.2653], ["Se", "18h", 0.1596, 0.8404, 0.0655]], "relaxed_in": "r²SCAN+rVV10", "starting_structure": "a calculated one from the Alexandria database"}, "ground_state": {"method": "r²SCAN+rVV10", "program": "our DFT code", "energy_above_hull_meV_per_atom": 22, "magnetic_order": "antiferromagnetic", "kind_of_order_is_decided_in_this_method": false}, "notes_on_the_results": {"notes": ["Part of La 5d lies far down, among the s bands, which pull its lower mark down to −11.5 eV, and can pull its centre too, which comes out at −3.85 eV, so neither is given as a value.", "Part of Pa 6d lies far down, among the s bands, which pull its lower mark down to −13.0 eV, and can pull its centre too, which comes out at −4.53 eV, so neither is given as a value.", "The highest energy at which Rb 4p holds most of the states is −11.47 eV, and the next band begins 7.15 eV above that.", "The remaining notes are on the crystal's structure and ground state.", "The ground state's moments on protactinium are the spins alone, without the orbital moments that spin–orbit coupling brings. The real moments on protactinium, and their order, may be quite different, or they may vanish.", "The magnetic order is undecided, since the lowest states are too close to rank with confidence. The spins lie 8.8 Å or more apart and hardly couple, so they would be paramagnetic at all but the lowest temperatures.", "The ground state's band edges weren't searched for again with spin–orbit coupling, so its gap with that may be too wide."]}, "run_times": {"this_property": ["Our DFT code, r²SCAN+rVV10 single point with density of states (30 atoms, 36 k-points, 210-point k-mesh for the density of states, spin-polarised): 12 min on 16 vCPUs (Intel Xeon)."]}}